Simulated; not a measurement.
{"material": "amorphous SiO₂/largely crystalline HfO₂ with an oxide layer of 50% In and 50% Li, at 3.6×10¹⁴ cations/cm²", "family": "thinner and thicker dipole layers between amorphous silica and largely crystalline hafnia", "design": {"dopant": "Li", "codopant": "In", "share": 50, "cations": 4}, "added_cations_1e14_per_cm2": {"In": 1.81, "Li": 1.81}, "method": "Learned potentials made this structure. NEP89 quenched the two films, and PET-MAD relaxed them, and then, with every mass set to 25 u, melted the middle of the stack at 5000 K, held it at 3200 K for 4.5 ps, cooled it to 1400 K in 9 ps and then to 100 K, and relaxed it. r²SCAN at 500 eV (PAW, Γ point, dipole correction) then relaxed it for up to 12 steps, towards 0.12 eV/Å. Atoms tagged 0 stayed where the potentials put them, and those tagged 2 moved as one body. The undoped stacks' and crystalline oxides' values were calculated beforehand in the DFT code, with the same PAW files. A threshold shift is the vacuum step of a blank, which is the same stack with a layer of HfO₂, less this stack's. The blank's layer has as many cations as this one. What HSE06 adds to the blank is taken from a blank with eight. No cell was tested for whether bonds still join the silica to the hafnia.", "check_against_measurements": "At this dose the method failed its check. With La, Al and Y, mean shifts from the blank were 0.165 V off, where predicting no shift gives 0.166, though the three came out in the measured order. From the stack with no layer, which wasn't the check's zero, they were 0.05 V off. The measured values were interpolated or scaled from other doses, and the other elements and quantities are unchecked at this one. No measured shift was compared for In. No measured shift was compared for Li.", "limits": "There is no silicon channel, gate metal or fixed charge, and the layer was put at the interface by hand. The potentials have no explicit long-range electrostatics. PET-MAD's energies favour large dipoles more than r²SCAN's do, so it probably exaggerates differences between layers. The slab's free faces can set its gap. The melt's height is fixed by an assumed volume for each oxide, which the added thickness mostly repeats.", "note": "This is one small glass. Its step scatters from glass to glass by 0.6 to 1.2 V, depending on the layer, so only the mean of many is a prediction. A state's shares are as the DFT code divides it among the atoms, and another division would give other shares.", "zero_of_the_shifts": "The blank only adds HfO₂ to HfO₂, which should shift nothing, yet its vacuum step lies 0.21 ± 0.05 V from that of the stack with no layer, for an unknown cause. So the zero of these shifts is unsure by about that much, and those from the blank were mostly more negative than the measured ones.", "threshold_shift_of_all_cells_V": {"mean": -0.477, "standard_error": 0.083, "cells": 128, "mean_from_the_stack_with_no_layer": -0.264}, "r2SCAN": {"vacuum_step_hafnia_less_silica_eV": -1.236, "slab_gap_eV": 4.135, "highest_filled_state_shares": {"Si": 0.02, "O": 0.95, "Hf": 0.01, "In": 0.01, "Li": 0.0}, "lowest_empty_state_shares": {"Si": 0.03, "O": 0.53, "Hf": 0.3, "In": 0.12, "Li": 0.01}, "threshold_shift_V": 0.055, "largest_force_left_eV_per_angstrom": 0.076, "dopants": {"In": {"effective_coordination_number": 4.05, "oxygen_bond_angstrom": 2.085, "share_of_its_oxygens_on_Si": 0.5, "share_of_its_oxygens_on_Hf": 0.5}, "Li": {"effective_coordination_number": 3.42, "oxygen_bond_angstrom": 2.014, "share_of_its_oxygens_on_Si": 0.2, "share_of_its_oxygens_on_Hf": 0.8}}, "Si_O_Si_bridges": 46, "oxygens_on_one_Si": 4, "O_O_bonds": 0}, "structure_from_the_learned_potentials": {"cell_angstrom": [10.5, 10.5, 27.0], "elements": "Si O O O O O O O O O Si Si O Si O O O O O Si O O Si Si Si O O Si O O O O O Si Si Si Si O O O Si O Si O O Si O Si O O O O O O O Si Si O O Si O Si Si O O Si O O O O O Si Hf Hf O Hf Hf O O O Hf O Hf O O O O O O O O O O O Hf Hf O O O O O O O O O O O Hf O O O Hf O Hf Hf O Hf O O Hf O Hf Hf O O Hf O O Hf O O Hf Hf O Hf O O O Hf O Hf O O Hf O O In In O Li Li O", "tags": "01001000000011111010000110011010001111010101011010101011001001100001111011121212221222222221112211222112122112121211121212221112211121211112122111111111", "positions_angstrom": [[1.001, 0.464, 6.036], [0.701, 9.29, 9.75], [0.733, 9.462, 5.41], [10.414, 1.648, 5.695], [5.29, 6.652, 16.308], [9.079, 9.995, 8.374], [3.467, 5.588, 7.248], [7.79, 6.24, 5.048], [2.524, 7.428, 5.423], [0.857, 7.606, 7.361], [3.625, 1.691, 6.5], [9.263, 5.832, 5.631], [8.865, 2.084, 12.036], [3.958, 9.118, 11.052], [6.079, 1.656, 12.119], [7.038, 4.008, 11.811], [7.187, 6.579, 11.451], [1.061, 4.887, 7.598], [10.42, 0.101, 12.137], [0.24, 6.236, 7.991], [2.949, 3.075, 6.987], [9.174, 3.035, 7.728], [0.988, 7.881, 5.759], [8.001, 5.182, 11.156], [2.3, 3.557, 11.053], [4.939, 6.402, 5.1], [7.831, 2.153, 5.67], [10.28, 1.529, 11.408], [0.513, 6.675, 9.611], [4.55, 7.909, 7.18], [4.776, 1.628, 9.922], [6.599, 3.22, 7.728], [0.977, 0.293, 7.642], [2.572, 4.368, 7.861], [7.379, 2.454, 11.482], [0.029, 10.456, 8.897], [1.072, 7.945, 10.551], [7.366, 8.979, 10.223], [10.41, 6.859, 5.038], [5.203, 8.289, 11.747], [3.802, 6.824, 6.215], [7.585, 2.3, 9.88], [9.294, 2.764, 6.104], [8.142, 4.779, 9.552], [5.089, 1.95, 5.832], [6.391, 7.768, 10.745], [2.608, 3.858, 9.445], [7.906, 3.385, 8.705], [1.009, 2.606, 11.485], [3.947, 0.714, 7.733], [3.847, 0.058, 11.861], [9.305, 6.053, 7.255], [10.255, 1.248, 9.812], [6.349, 5.993, 7.21], [2.145, 4.995, 11.72], [4.546, 1.517, 11.507], [7.565, 9.588, 8.704], [6.233, 4.165, 5.273], [2.693, 8.124, 10.865], [6.339, 5.727, 5.603], [6.504, 0.295, 8.478], [4.958, 0.414, 8.898], [10.22, 9.228, 13.01], [2.498, 0.951, 5.588], [7.126, 8.416, 7.685], [6.422, 2.822, 6.141], [9.533, 4.225, 5.379], [9.321, 5.37, 12.004], [5.671, 7.076, 9.47], [3.558, 2.762, 11.818], [4.479, 9.531, 9.576], [5.906, 7.376, 7.915], [1.797, 2.753, 17.692], [8.871, 2.981, 17.869], [10.352, 1.701, 17.354], [8.846, 7.032, 21.533], [5.319, 7.97, 17.863], [1.842, 8.286, 19.948], [5.323, 9.333, 16.309], [1.846, 0.311, 20.143], [3.595, 9.698, 20.432], [5.345, 8.286, 19.95], [7.11, 5.538, 16.476], [0.098, 5.882, 21.956], [3.595, 3.075, 21.904], [8.845, 5.559, 20.147], [0.095, 8.322, 21.905], [5.344, 3.035, 19.947], [7.091, 3.074, 21.903], [7.094, 8.324, 21.908], [3.596, 0.635, 21.957], [5.308, 1.34, 16.243], [3.623, 4.144, 18.201], [8.768, 9.776, 16.337], [3.595, 4.447, 20.432], [0.095, 9.697, 20.435], [1.814, 4.114, 16.26], [6.985, 5.776, 14.455], [0.096, 3.074, 21.901], [7.094, 0.635, 21.962], [1.846, 3.037, 19.947], [0.156, 9.441, 18.147], [0.134, 4.144, 18.285], [3.596, 5.884, 21.959], [3.604, 6.869, 18.137], [8.844, 8.286, 19.95], [5.347, 0.31, 20.143], [0.394, 10.426, 16.269], [5.414, 4.129, 16.217], [5.344, 5.561, 20.144], [3.748, 5.509, 14.446], [7.095, 9.697, 20.437], [2.102, 9.292, 16.382], [1.847, 7.031, 21.53], [5.354, 2.842, 17.751], [8.83, 4.236, 16.333], [6.934, 0.054, 16.669], [8.844, 0.31, 20.148], [7.034, 9.466, 18.309], [5.346, 1.782, 21.531], [7.155, 6.978, 17.989], [8.845, 1.782, 21.532], [5.345, 7.032, 21.533], [7.094, 5.885, 21.957], [3.586, 1.668, 18.106], [3.647, 0.188, 16.751], [7.284, 1.699, 17.736], [0.096, 0.634, 21.958], [1.846, 1.784, 21.53], [8.889, 6.821, 16.155], [3.671, 9.427, 18.35], [1.874, 7.956, 17.865], [7.094, 4.448, 20.432], [1.997, 1.282, 16.174], [0.096, 4.447, 20.431], [1.873, 6.599, 16.333], [7.045, 4.197, 18.28], [0.115, 5.702, 14.49], [8.888, 8.128, 17.752], [1.848, 5.562, 20.14], [0.1, 5.504, 16.542], [3.591, 8.325, 21.902], [8.844, 3.036, 19.948], [3.589, 5.443, 16.551], [0.354, 9.68, 14.434], [0.488, 8.039, 12.081], [1.896, 5.452, 13.633], [8.804, 6.518, 13.692], [8.789, 8.548, 13.298], [5.493, 4.41, 14.169], [5.291, 6.829, 14.382], [0.047, 6.915, 18.063]]}, "structure_after_r2SCAN": {"cell_angstrom": [10.5, 10.5, 27.0], "elements": "Si O O O O O O O O O Si Si O Si O O O O O Si O O Si Si Si O O Si O O O O O Si Si Si Si O O O Si O Si O O Si O Si O O O O O O O Si Si O O Si O Si Si O O Si O O O O O Si Hf Hf O Hf Hf O O O Hf O Hf O O O O O O O O O O O Hf Hf O O O O O O O O O O O Hf O O O Hf O Hf Hf O Hf O O Hf O Hf Hf O O Hf O O Hf O O Hf Hf O Hf O O O Hf O Hf O O Hf O O In In O Li Li O", "tags": "01001000000011111010000110011010001111010101011010101011001001100001111011121212221222222221112211222112122112121211121212221112211121211112122111111111", "positions_angstrom": [[1.001, 0.464, 6.036], [0.744, 9.273, 9.719], [0.733, 9.462, 5.41], [10.414, 1.648, 5.695], [6.318, 6.643, 16.041], [9.079, 9.995, 8.374], [3.467, 5.588, 7.248], [7.79, 6.24, 5.048], [2.524, 7.428, 5.423], [0.857, 7.606, 7.361], [3.625, 1.691, 6.5], [9.263, 5.832, 5.631], [8.952, 2.028, 12.048], [4.033, 9.118, 11.059], [6.162, 1.666, 12.11], [7.22, 4.008, 11.9], [7.252, 6.575, 11.474], [1.061, 4.887, 7.598], [10.658, 0.177, 12.166], [0.24, 6.236, 7.991], [2.949, 3.075, 6.987], [9.174, 3.035, 7.728], [0.988, 7.881, 5.759], [8.104, 5.208, 11.146], [2.399, 3.59, 11.038], [4.939, 6.402, 5.1], [7.831, 2.153, 5.67], [10.397, 1.565, 11.4], [0.577, 6.657, 9.59], [4.55, 7.909, 7.18], [4.809, 1.633, 9.928], [6.599, 3.22, 7.728], [0.977, 0.293, 7.642], [2.572, 4.368, 7.861], [7.481, 2.445, 11.495], [0.039, 10.44, 8.895], [1.168, 7.926, 10.485], [7.403, 8.962, 10.218], [10.41, 6.859, 5.038], [5.273, 8.282, 11.74], [3.802, 6.824, 6.215], [7.634, 2.305, 9.894], [9.294, 2.764, 6.104], [8.089, 4.785, 9.541], [5.089, 1.95, 5.832], [6.442, 7.74, 10.736], [2.659, 3.858, 9.425], [7.906, 3.385, 8.705], [1.066, 2.697, 11.438], [3.947, 0.714, 7.733], [3.95, 0.05, 11.884], [9.305, 6.053, 7.255], [10.305, 1.229, 9.823], [6.349, 5.993, 7.21], [2.413, 5.028, 11.711], [4.62, 1.518, 11.516], [7.565, 9.588, 8.704], [6.233, 4.165, 5.273], [2.776, 8.13, 10.827], [6.339, 5.727, 5.603], [6.504, 0.295, 8.478], [4.964, 0.425, 8.894], [10.624, 9.295, 13.028], [2.498, 0.951, 5.588], [7.126, 8.416, 7.685], [6.422, 2.822, 6.141], [9.533, 4.225, 5.379], [9.551, 5.395, 11.734], [5.701, 7.058, 9.472], [3.615, 2.739, 11.832], [4.522, 9.537, 9.578], [5.906, 7.376, 7.915], [2.838, 2.76, 17.354], [9.903, 2.947, 17.577], [11.398, 1.692, 17.086], [9.884, 7.013, 21.23], [6.343, 7.98, 17.569], [2.88, 8.267, 19.646], [6.336, 9.317, 15.995], [2.883, 0.292, 19.841], [4.633, 9.679, 20.13], [6.382, 8.267, 19.648], [8.123, 5.512, 16.241], [1.136, 5.863, 21.654], [4.633, 3.056, 21.601], [9.883, 5.54, 19.844], [1.133, 8.303, 21.603], [6.381, 3.017, 19.645], [8.129, 3.055, 21.6], [8.132, 8.306, 21.606], [4.634, 0.616, 21.654], [6.327, 1.325, 15.939], [4.608, 4.121, 17.892], [9.82, 9.792, 16.151], [4.633, 4.428, 20.13], [1.133, 9.678, 20.132], [2.83, 4.08, 15.847], [7.959, 5.698, 14.25], [1.134, 3.055, 21.599], [8.132, 0.616, 21.659], [2.883, 3.018, 19.645], [1.216, 9.433, 17.883], [1.189, 4.138, 17.969], [4.634, 5.865, 21.657], [4.63, 6.86, 17.851], [9.882, 8.267, 19.648], [6.385, 0.292, 19.84], [1.411, 10.422, 16.027], [6.428, 4.105, 15.967], [6.382, 5.542, 19.841], [4.811, 5.458, 14.18], [8.132, 9.678, 20.134], [3.109, 9.273, 16.062], [2.884, 7.012, 21.228], [6.395, 2.792, 17.453], [9.849, 4.215, 16.065], [7.956, 0.021, 16.314], [9.882, 0.291, 19.845], [8.023, 9.478, 17.994], [6.384, 1.763, 21.228], [8.164, 6.976, 17.743], [9.883, 1.764, 21.23], [6.382, 7.013, 21.23], [8.131, 5.866, 21.654], [4.612, 1.65, 17.791], [4.666, 0.174, 16.431], [8.324, 1.681, 17.372], [1.134, 0.616, 21.655], [2.884, 1.765, 21.228], [9.875, 6.802, 15.927], [4.69, 9.42, 18.038], [2.902, 7.941, 17.562], [8.131, 4.429, 20.13], [3.016, 1.274, 15.871], [1.134, 4.429, 20.129], [2.895, 6.555, 16.039], [8.08, 4.164, 17.997], [1.012, 5.706, 14.23], [9.894, 8.132, 17.487], [2.886, 5.543, 19.838], [1.066, 5.516, 16.271], [4.629, 8.306, 21.6], [9.882, 3.017, 19.646], [4.654, 5.44, 16.289], [1.167, 9.641, 14.209], [0.578, 8.021, 12.004], [2.895, 5.26, 13.643], [9.716, 6.533, 13.465], [9.25, 8.631, 13.539], [6.522, 4.398, 13.884], [6.339, 6.799, 14.103], [1.071, 6.926, 17.774]]}, "run_times": ["melt and quench of 2 cells with the learned potential PET-MAD, 64 runs (152 atoms): 3,425 to 6,943 s each on 4 vCPUs (AMD EPYC, Intel Xeon).", "r²SCAN relaxation, 128 runs (152 atoms): 103 to 882 s each on 16 vCPUs (AMD EPYC, Intel Xeon).", "HSE06 single point, 4 runs (152 atoms): 341 to 690 s each on 16 vCPUs (AMD EPYC, Intel Xeon)."]}